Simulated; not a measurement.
{"material": "amorphous Ge₁₂Sb₁₁Te₇₂Se₅", "family": "selector and phase-change alloys", "design": {"base": "Te", "second": "Se", "second_percent": 5, "third": "Sb", "third_percent": 11, "fourth": "Ge", "fourth_percent": 12}, "nominal_atomic_percent": {"Ge": 12.0, "Sb": 11.0, "Se": 5.0, "Te": 72.0}, "method": "One cell of this glass, which learned potentials quenched from the melt and DFT then relaxed. One cell's values scatter about the glass's. The melts were cooled under a load, which was chosen to bring six trial glasses near their measured densities. So fast a quench leaves more disorder than a real glass has, and the composition may really crystallise or unmix. VASP then calculated the cells in r²SCAN+rVV10 at one k-point, without spin. A cell counts as relaxed if no force is over 0.15 eV/Å. A learned potential proposes how the ions follow a strain or a field, and directions in which it slides are pinned. That can leave one cell's modulus a fifth too high. The moduli are Voigt's averages, an upper bound. Neighbours are counted within 0.4 Å of the sum of their covalent radii but not across four-membered rings, and their means are over the atoms. The mean bond length averages each kind of bond's median. The formation energy is from the elements' crystals and molecules, whose runs had their own cutoff and k-meshes, with no correction. The electrons' responses are plain r²SCAN's. The spectrum is of independent electrons on a finer mesh, with the empty bands raised by HSE06's shift. Tauc's line is fitted where α is 100,000 to 400,000 per cm. The index is at 1550 nm, from that spectrum alone. The index leaves out the defects' absorption, below the Tauc gap or under 0.25 eV in r²SCAN. A nearly gapless cell's index can be a fifth from the others'.", "check_against_measurements": {"summary": "Against measurements on chalcogenide films and glasses, this method's mean error, and its root-mean-square error in a change, were: density 3% low and 4% (32 cases, and 1 with no value); Young's modulus 14% low and 20% (32 cases); index 7% high and 11% (18 cases); dielectric constant κ 4% high and 24% (8 cases, and 2 with no value); Tauc gap 22% low and 29% (27 cases). Over amorphous materials of all sorts, they were 1% high and 2% for 50 bond lengths, and 1% high and 13% for 53 coordination numbers. Between like materials the Tauc gap did no better than predicting no change. There were too few cases to judge dielectric constant κ. No formation energy or thermal conductivity was compared.", "properties": {"density": {"bar": "met", "least_change_taken_as_resolved": "10%"}, "Young's modulus": {"bar": "missed, with an error in a change of 20%, against a bar of 13% and 44% for predicting no change", "least_change_taken_as_resolved": "22%"}, "refractive index": {"bar": "missed, with an error in a change of 11%, against a bar of 3.5% and 22% for predicting no change", "least_change_taken_as_resolved": "13%"}, "mean bond length": {"bar": "missed, with an error in a change of 2.7% among films, against a bar of 2% and 22% for predicting no change", "least_change_taken_as_resolved": "4%"}, "mean coordination number": {"bar": "missed, with an error in a change of 13% (15% among films), against a bar of 10% and 69% for predicting no change", "least_change_taken_as_resolved": "17%"}}, "failed": {"Tauc gap, between like materials": "an error in a change of 29%, against a bar of 9% and 24% for predicting no change"}}, "atoms_in_the_cell": {"Ge": 12, "Sb": 10, "Se": 5, "Te": 71}, "density_g_per_cm3": 5.633, "youngs_modulus_gpa": 19.471, "mean_coordination": 2.531, "mean_bond_length_angstrom": 2.781, "formation_energy_ev_per_atom": 0.042, "bulk_modulus_gpa": 15.553, "shear_modulus_gpa": 7.539, "failures": [], "structure_from_the_learned_potential": {"cubic_cell_side_angstrom": 14.84, "positions_angstrom": {"Ge": [[11.663, 10.068, 13.924], [6.894, 5.735, 13.261], [8.679, 12.446, 0.169], [4.191, 6.365, 10.924], [4.246, 10.99, 6.484], [10.124, 4.004, 12.672], [12.406, 13.752, 0.246], [5.805, 13.243, 2.524], [11.836, 10.913, 2.999], [7.458, 5.817, 1.88], [7.544, 6.199, 10.855], [2.593, 13.699, 4.64]], "Sb": [[2.05, 9.175, 9.113], [5.252, 14.182, 13.516], [3.703, 2.405, 11.999], [5.466, 10.067, 0.137], [14.659, 12.167, 7.643], [14.835, 1.925, 7.499], [13.739, 8.142, 1.631], [13.35, 5.528, 7.726], [12.032, 7.201, 11.742], [5.654, 1.485, 4.77]], "Se": [[14.005, 3.576, 9.335], [7.641, 7.343, 0.002], [5.789, 5.021, 9.744], [11.838, 12.343, 13.255], [3.876, 1.421, 14.433]], "Te": [[9.426, 7.581, 7.486], [5.767, 14.694, 9.533], [7.67, 8.472, 9.553], [2.252, 7.927, 5.192], [4.885, 8.91, 10.97], [10.025, 9.199, 12.1], [3.058, 2.445, 8.839], [13.879, 8.712, 13.516], [0.004, 1.945, 0.346], [1.934, 5.331, 1.897], [11.967, 2.145, 12.333], [2.719, 12.073, 8.348], [3.916, 0.053, 6.498], [11.265, 5.816, 14.154], [9.351, 1.256, 3.275], [0.028, 13.69, 5.184], [7.883, 3.392, 14.001], [3.054, 14.653, 10.827], [10.947, 1.073, 14.677], [0.792, 2.704, 12.235], [3.518, 11.341, 4.017], [10.687, 9.177, 1.379], [3.66, 12.25, 0.479], [9.819, 5.064, 10.282], [7.033, 2.394, 7.131], [3.148, 0.289, 2.516], [10.769, 10.366, 5.325], [7.071, 11.416, 12.954], [0.59, 5.467, 12.818], [2.949, 8.916, 13.081], [13.943, 14.497, 9.292], [4.353, 8.401, 6.901], [4.291, 5.518, 13.437], [0.346, 4.519, 5.63], [7.0, 5.997, 6.002], [10.873, 11.406, 9.413], [11.071, 4.108, 6.828], [13.821, 1.523, 3.005], [4.408, 8.042, 2.703], [9.817, 4.797, 2.364], [2.986, 4.744, 7.241], [14.287, 5.001, 0.613], [1.797, 6.234, 9.929], [10.283, 1.162, 9.597], [11.169, 13.335, 2.517], [0.214, 14.314, 11.906], [7.35, 11.014, 2.156], [7.067, 7.68, 3.801], [4.195, 4.123, 4.68], [11.501, 12.882, 7.116], [14.7, 10.442, 10.524], [6.512, 11.955, 9.608], [7.834, 14.086, 4.446], [9.751, 13.752, 10.99], [1.869, 2.527, 3.739], [13.071, 4.224, 3.596], [0.189, 8.808, 6.989], [14.38, 10.728, 2.592], [1.81, 8.06, 1.201], [8.863, 0.23, 7.331], [13.151, 7.174, 4.524], [6.735, 11.689, 6.872], [7.193, 14.747, 0.63], [6.85, 1.244, 11.692], [11.883, 8.597, 8.558], [10.454, 7.63, 4.389], [1.713, 11.361, 12.477], [5.635, 4.036, 1.539], [8.394, 3.602, 4.608], [0.176, 13.963, 0.42], [12.236, 1.64, 6.246]]}}, "structure_relaxed_by_dft": {"cubic_cell_side_angstrom": 15.041, "positions_angstrom": {"Ge": [[11.819, 10.14, 14.141], [6.967, 5.818, 13.553], [8.677, 12.635, 0.151], [4.338, 6.453, 11.132], [4.351, 11.208, 6.531], [10.186, 3.78, 12.983], [12.481, 13.828, 0.274], [5.864, 13.343, 2.539], [12.002, 10.974, 3.099], [7.448, 6.086, 1.972], [7.727, 6.15, 11.164], [2.803, 13.974, 4.659]], "Sb": [[2.184, 9.277, 9.349], [5.157, 14.385, 13.665], [3.589, 2.537, 12.21], [5.523, 10.257, 0.154], [0.054, 12.431, 7.582], [0.38, 2.269, 7.668], [13.993, 8.227, 1.592], [13.406, 5.57, 7.478], [12.114, 7.072, 12.105], [5.794, 1.583, 4.956]], "Se": [[14.281, 3.844, 9.386], [7.696, 7.518, 0.048], [5.926, 5.024, 10.028], [11.931, 12.41, 13.464], [3.839, 1.492, 14.581]], "Te": [[9.481, 7.503, 7.727], [5.911, 15.026, 9.658], [7.897, 8.455, 9.896], [2.446, 8.024, 5.29], [5.131, 8.967, 11.246], [10.221, 9.23, 12.307], [3.087, 2.768, 8.91], [14.063, 8.79, 13.758], [14.908, 1.786, 0.723], [2.02, 5.366, 1.902], [12.125, 1.983, 12.448], [2.796, 12.286, 8.452], [4.043, 0.094, 6.621], [11.402, 5.639, 14.468], [9.532, 1.203, 2.866], [0.213, 13.98, 5.148], [7.774, 3.493, 14.514], [2.995, 15.028, 10.914], [11.013, 0.908, 14.774], [0.698, 2.803, 12.438], [3.598, 11.533, 4.053], [10.873, 9.275, 1.415], [3.701, 12.368, 0.627], [10.056, 5.059, 10.61], [6.949, 2.657, 7.385], [3.511, 0.362, 2.598], [10.856, 10.542, 5.428], [7.075, 11.613, 13.148], [0.582, 5.5, 13.072], [3.038, 9.098, 13.279], [14.28, 14.78, 9.162], [4.537, 8.621, 6.975], [4.306, 5.679, 13.658], [0.44, 4.581, 5.457], [6.935, 5.383, 6.016], [11.039, 11.996, 9.256], [11.198, 3.859, 6.839], [13.19, 1.643, 3.1], [4.43, 8.169, 2.789], [9.847, 5.068, 2.44], [3.0, 5.088, 7.359], [14.545, 5.033, 0.684], [1.956, 6.375, 10.049], [10.488, 1.244, 9.599], [11.216, 13.361, 2.549], [0.221, 14.503, 11.773], [7.466, 11.114, 2.179], [6.977, 7.679, 4.022], [4.23, 4.204, 4.798], [11.291, 13.479, 6.936], [15.022, 10.563, 10.691], [6.395, 12.222, 9.67], [7.987, 14.471, 4.359], [9.717, 13.983, 10.837], [2.036, 2.67, 3.579], [13.218, 4.493, 3.6], [0.365, 8.782, 7.265], [14.577, 10.727, 2.782], [1.852, 8.145, 1.212], [9.126, 0.472, 7.232], [13.242, 7.297, 4.74], [6.844, 11.918, 6.983], [7.099, 14.922, 0.621], [7.069, 0.927, 11.965], [12.058, 7.971, 8.612], [10.555, 7.828, 4.534], [1.782, 11.512, 12.653], [5.714, 4.172, 1.504], [8.58, 3.481, 4.365], [0.055, 14.093, 0.428], [12.714, 1.657, 6.144]]}}, "run_times": ["melt and quench on a learned NEP in LAMMPS, and an anneal on PET-MAD-S 1.6, 6 runs (97 to 102 atoms): 1,021 to 1,073 s each on 4 vCPUs (AMD EPYC).", "r²SCAN+rVV10 relaxation in VASP, 6 runs (97 to 102 atoms): 1,397 to 2,239 s each on 16 vCPUs (AMD EPYC, Intel Xeon).", "a step, with no result, 4 runs: 72 to 144 s each on 16 vCPUs (AMD EPYC, Intel Xeon).", "r²SCAN+rVV10 elastic constants in VASP, 6 runs (97 to 102 atoms): 937 to 1,621 s each on 16 vCPUs (AMD EPYC, Intel Xeon).", "HSE06 levels in VASP, 4 runs (97 to 102 atoms): 175 to 255 s each on 16 vCPUs (AMD EPYC, Intel Xeon).", "r²SCAN optical spectrum in VASP, 4 runs (97 to 102 atoms): 521 to 841 s each on 16 vCPUs (AMD EPYC)."]}